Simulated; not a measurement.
{"formula": "MgCd4O5", "space_group": "I-4", "property": "electronic permittivity and Born charges", "method": {"name": "HSE06 perturbation theory, with the ions held, on the structure from r²SCAN", "program": "dft", "known_error": "In our tests of HSE06 on 19 crystals without moments, the electronic permittivity was typically 2% from the measured one, and at worst 35% too low."}, "notes": ["Those differ slightly, which adds to the error of any difference between the runs, and can by itself fail a check.", "The indices and the reflectance, at normal incidence, hold well below the gap and above the vibrations, and the polarisability is by Clausius and Mossotti's relation. A single permittivity is a mean over directions, and the single index and the reflectance follow from the mean electronic permittivity. The principal indices are listed lowest first, and the birefringence is their spread.", "Tensors have x along a and y in the plane of a and b, and a Born tensor is that of the atom at its site's listed position, with a row for each direction of the field. An element's sites are numbered in the structure's order.", "The structure's stability wasn't tested in HSE06.", "The remaining notes are on the crystal's structure and ground state.", "Another structure of this formula, one from Alexandria in space group I4/m, lies 56 meV per atom below the crystal.", "The gap of an oxide of Zn, Cd, In or tetravalent Sn in r²SCAN is often half the real one."], "caution": "Some of these results are doubtful; see the notes after them.", "structure": {"cell": {"a": 7.83, "c": 4.981}, "sites": [["Mg", "2a", 0, 0, 0], ["Cd", "8g", 0.1029, 0.2948, 0.5019], ["O", "2c", 0, 0.5, 0.25], ["O", "8g", 0.0898, 0.8146, 0.7725]], "relaxed_in": "r²SCAN", "starting_structure": "a calculated one, made by putting other elements into a structure from the Materials Project or the Crystallography Open Database and relaxing it with the learned potential PET-OMat"}, "values": {"electronic_permittivity": 4.14, "refractive_index": 2.03, "principal_refractive_indices": [2.033, 2.035, 2.035], "birefringence": 0.002, "reflectance_below_the_gap": 0.116, "electronic_polarisability_Å3_per_formula_unit": 18.6, "electronic_permittivity_tensor": [[4.14, 0, 0], [0, 4.14, 0], [0, 0, 4.13]], "born_charges_e": [{"site": "Mg", "mean": 1.84, "tensor": [[1.84, -0.01, 0], [0.01, 1.84, 0], [0, 0, 1.84]]}, {"site": "Cd", "mean": 2.25, "tensor": [[2.27, -0.03, -0.16], [-0.03, 2.22, 0], [0.18, 0, 2.25]]}, {"site": "O1", "mean": -2.22, "tensor": [[-2.22, 0.03, 0], [-0.03, -2.22, 0], [0, 0, -2.2]]}, {"site": "O2", "mean": -2.15, "tensor": [[-2.19, -0.07, -0.04], [-0.06, -2.11, 0.13], [-0.03, 0.1, -2.16]]}]}, "ground_state": {"method": "r²SCAN", "program": "dft", "energy_above_hull_meV_per_atom": 102, "magnetic_order": "none"}, "notes_on_the_results": {"notes": ["Where the gap without exact exchange is narrow or closed, as it is here, HSE06's electronic permittivity can be far off."]}, "run_times": {"this_property": ["HSE06 single point (10 atoms, 48 k-points): 18 s on 16 vCPUs (AMD EPYC).", "HSE06 DFPT permittivity and Born charges with their ground state (10 atoms, 48 k-points): 8.6 min on 16 vCPUs (AMD EPYC).", "HSE06 DFPT permittivity and Born charges with their ground state (10 atoms, 7×7×7 k-mesh, 8×8×8 k-mesh for the field's response in a reduced basis, 1,200-point k-mesh for the sum of the electric susceptibility, 3×3×3 k-mesh for the exact exchange in that response): 39 min on 32 vCPUs (AMD EPYC).", "r²SCAN DFPT permittivity and Born charges with their ground state (10 atoms, 48 k-points): 1.9 min on 4 vCPUs (AMD EPYC).", "r²SCAN DFPT permittivity and Born charges with their ground state (10 atoms, 256 k-points, 12×12×12 k-mesh for the density and further k-points of its own for the field's response): 3.8 min on 16 vCPUs (AMD EPYC).", "Together these used 24 vCPU-hours."]}}